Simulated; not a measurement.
{"formula": "Y2IrGe2", "space_group": "C2/m", "property": "surface energy and work function", "of": {"face": "(0 0 1)", "termination": "YGe, with YIr at 1.99 Å beneath it as cut"}, "method": {"name": "r²SCAN on a slab", "program": "dft", "known_error": "In our r²SCAN tests, work functions were 0.2 eV too low on average and up to 0.7 (37 faces of 16 crystals), and five elements' mean surface energies within 21% of measurement; compounds' are untested."}, "notes": ["The surface stress is rough: in our test on one face of a metal, it went from 0.8 to 1.9 N/m with the mesh and the thickness.", "The slab is bare and stoichiometric. A learned potential (PET-OMat) chose its cut and starting positions, from which r²SCAN relaxed it. A reconstruction may have been missed, and no other thickness was tried.", "The values leave out spin–orbit coupling."], "structure": {"cell": {"a": 10.506, "b": 4.291, "c": 10.315, "beta": 116.96}, "sites": [["Y", "4i", 0.0103, 0, 0.3315], ["Y", "4i", 0.1904, 0, 0.118], ["Ir", "4i", 0.2707, 0, 0.665], ["Ge", "4i", 0.3505, 0, 0.4462], ["Ge", "4i", 0.482, 0, 0.1156]], "relaxed_in": "r²SCAN", "starting_structure": "a calculated one, made by putting other elements into a structure from the Materials Project or the Crystallography Open Database and relaxing it with the learned potential PET-OMat", "slab": {"atoms": 20, "thickness_A": 18.4, "surface_cell": {"a": 4.29, "b": 5.67, "gamma": 67.8}}}, "values": {"surface_energy_J_per_m2": 1.14, "work_function_eV": 3.46, "tensile_surface_stress_averaged_over_directions_N_per_m": 1.3, "outer_atoms_move_out_from_slab_middle_A": {"Y": -0.01, "Ge": -0.02}}, "ground_state": {"method": "r²SCAN", "program": "dft", "energy_above_hull_meV_per_atom": 0, "magnetic_order": "none"}, "notes_on_the_results": {"notes": ["The cut breaks 17.7 Y–Ge (3.12 Å), 13.3 Y–Y (3.62 to 3.86 Å) and 4.4 Ge–Ge (2.58 Å) bonds per nm², for the two new faces together."]}, "run_times": {"this_property": ["The learned potential PET-OMat, first guess at the structure, which DFT may not use (10 atoms): 16 s on 4 vCPUs (Intel Xeon).", "The learned potential PET-OMat, screening and relaxations of candidate slabs, 3 runs (at most 112 atoms): from 34 s (1 face) to 2.3 min (14 faces) on 16 vCPUs, summing to 3.7 min.", "r²SCAN relaxation in a fixed cell (30 atoms, 36 k-points, cell with vacuum, 5 steps): 97 s on 4 vCPUs (AMD EPYC 9R45).", "r²SCAN relaxation in a fixed cell, 2 runs (cell with vacuum): 44 s (20 atoms, 81 k-points, 5 steps) and 3.4 min (50 atoms, 16 k-points, 10 steps) on 16 vCPUs (Intel Xeon).", "r²SCAN single point, 3 runs: from 1.7 min (10 atoms, 1,014 k-points) to 3.2 min (10 atoms, 1,352 k-points) on 4 vCPUs, summing to 6.8 min.", "r²SCAN single point, 3 runs: from 40 s (20 atoms, 169 k-points, cell with vacuum) to 1.8 min (10 atoms, 1,116 k-points) on 16 vCPUs (Intel Xeon), summing to 4.0 min.", "Together these used 3.7 vCPU-hours.", "These runs were for 3 cuts of its faces together."]}}